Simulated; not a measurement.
{"formula": "SrCo2Al9", "space_group": "P6/mmm", "property": "surface energy and work function", "of": {"face": "(0 0 0 1)", "terminations": ["SrCo2Al3, with 6 Al at 1.95 Å beneath it as cut", "6 Al, with SrCo2Al3 at 1.95 Å beneath it as cut"]}, "method": {"name": "r²SCAN on a slab", "program": "dft", "known_error": "In our r²SCAN tests, work functions were 0.2 eV too low on average and up to 0.7 (37 faces of 16 crystals), and five elements' mean surface energies within 21% of measurement; compounds' are untested."}, "notes": ["The slab has no spin, so any moment that Co would take up at the face is left out.", "The surface stress is rough: in our test on one face of a metal, it went from 0.8 to 1.9 N/m with the mesh and the thickness.", "The cut breaks 22.5 Al–Al (2.81 Å), 11.2 Co–Al (2.53 Å), 11.2 Sr–Al (3.52 Å) and 1.9 Sr–Sr (3.90 Å) bonds per nm², for the two new faces together.", "The slab's two sides differ, so its energy and stress are their means, and any pair of numbers is in the order of the terminations.", "The slab is bare and stoichiometric. A learned potential (PET-OMat) chose its cut and starting positions, from which r²SCAN relaxed it, with its middle held. A reconstruction may have been missed, and no other thickness was tried."], "structure": {"cell": {"a": 7.85, "c": 3.899}, "sites": [["Sr", "1a", 0, 0, 0], ["Co", "2c", "1/3", "2/3", 0], ["Al", "3f", 0.5, 0, 0], ["Al", "6m", 0.2152, 0.4304, 0.5]], "relaxed_in": "r²SCAN", "starting_structure": "a calculated one from the Materials Project", "slab": {"atoms": 36, "thickness_A": 11.7, "surface_cell": {"a": 7.85, "b": 7.85, "gamma": 120.0}}}, "values": {"mean_surface_energy_J_per_m2": 1.54, "work_function_eV": [4.05, 4.56], "mean_tensile_surface_stress_averaged_over_directions_N_per_m": 1.4, "outer_atoms_move_out_from_slab_middle_A": [{"Sr": -0.03, "Co": -0.17, "Al": 0.1}, {"Al": -0.07}]}, "ground_state": {"method": "r²SCAN", "program": "dft", "energy_above_hull_meV_per_atom": 0, "magnetic_order": "none"}, "run_times": {"this_property": ["The learned potential PET-OMat, first guess at the structure, which DFT may not use (12 atoms): 5 s on 4 vCPUs (AMD EPYC).", "The learned potential PET-OMat, screening and relaxations of candidate slabs, 3 runs (at most 112 atoms): from 36 s (1 face) to 2.3 min (9 faces) on 16 vCPUs, summing to 3.6 min.", "r²SCAN relaxation in a fixed cell (24 atoms, 50 k-points, cell with vacuum, 5 steps): 89 s on 4 vCPUs (Intel Xeon 6975P-C).", "r²SCAN relaxation in a fixed cell, 4 runs (cell with vacuum, 5 steps): from 14 s (36 atoms, 25 k-points) to 1.7 min (48 atoms, 30 k-points) on 16 vCPUs, summing to 3.5 min.", "r²SCAN single point, 6 runs: from 11 s (12 atoms, 833 k-points) to 7.3 min (48 atoms, 56 k-points, cell with vacuum) on 4 vCPUs, summing to 12 min.", "r²SCAN single point, 3 runs (36 atoms, cell with vacuum): from 26 s (49 k-points) to 92 s (56 k-points) on 16 vCPUs (Intel Xeon), summing to 2.8 min.", "Together these used 3.6 vCPU-hours.", "These runs were for 5 cuts of its faces together."]}}